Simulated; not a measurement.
{"formula": "La8RuIrPd2", "space_group": "P2/m", "property": "Mössbauer parameters", "of": {"nucleus": "99Ru"}, "method": {"name": "r²SCAN", "program": "dft", "known_error": "In our tests its isomer shifts missed 11 measured ones by 0.06 mm/s on average, of a range of 1.9."}, "notes": ["The parameters are for atoms at rest. Velocities are for the γ ray of 89.4 keV. The coupling is eQVzz, for the excited level's tabulated quadrupole moment Q of +231 mb (Stone, IAEA, INDC(NDS)-0833, 2021).", "The isomer shift is against Ru metal, from the density at the nucleus by a straight line that is fitted to the measured shifts of 11 sites. Four of those are complex ions, which we calculated in salts of our own choice. We haven't compared this nucleus's calculated couplings with measured ones.", "Spin–orbit coupling is left out, which can move the gradients at and beside Ir. In our tests it moved some heavy elements' by next to nothing, and Bi's in Bi₂Se₃ by over half."], "values": {"sites": {"Ru": {"isomer_shift_mm_per_s": 0.41, "quadrupole_coupling_mm_per_s": -0.67, "Vzz_1e21_V_per_m2": -8.68, "asymmetry": 0.75, "Vzz_axis": "at 61° to its shortest bond (to La)"}}}, "structure": {"cell": {"a": 6.255, "b": 8.85, "c": 7.065, "beta": 95.27}, "sites": [["La", "2m", 0.3938, 0, 0.2404], ["La", "2n", 0.3951, 0.5, 0.2419], ["La", "4o", 0.1126, 0.2461, 0.7715], ["Ru", "1a", 0, 0, 0], ["Ir", "1b", 0, 0.5, 0], ["Pd", "2l", 0.5, 0.2504, 0.5]], "relaxed_in": "r²SCAN", "starting_structure": "a calculated one from the Alexandria database"}, "ground_state": {"method": "r²SCAN", "program": "dft", "energy_above_hull_meV_per_atom": 65, "magnetic_order": "none"}, "notes_on_the_results": {"notes": ["By Löwdin's projections, Ru's d orbitals hold 7.52 electrons, and dxy + dx²−y² − (dxz + dyz)/2 − dz² is +0.01, with z along the axis of Vzz. These counts move charge from anions to cations, so they compare only between sites with like neighbours, and to about 0.03 electron. A positive imbalance makes Vzz more positive, but uneven p orbitals, which aren't counted, often outweigh it."]}, "run_times": {"this_property": ["r²SCAN single point with electric field gradients, 2 runs (12 atoms): 37 s (224 k-points) and 50 s (450 k-points) on 16 vCPUs (Intel Xeon).", "r²SCAN single point (12 atoms, 224 k-points): 50 s on 16 vCPUs (Intel Xeon).", "Together these used 37 vCPU-minutes."]}}